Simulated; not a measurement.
{"formula": "Y5Si3", "space_group": "I4/mcm", "property": "orbital make-up of the electronic states", "method": {"name": "r²SCAN, with Löwdin's projections of the states", "program": "our DFT code", "known_error": "In our tests on 61 crystals, our DFT code and VASP agreed within 0.05 eV on a centre and 1 point on a share nine times in ten, but another choice of orbitals often changes a share by 10 to 60% of itself, and typically moves a centre by 0.1 eV, or by 0.3 for an early metal's d and 0.7 for a metal's p."}, "notes": ["Our DFT code projects the states on free atoms' orbitals, made orthogonal by Löwdin's method, and our own script averages over energy, so counts and shares are approximate.", "A shell's centre is the mean energy of the middle 80% of its filled states, over all its element's atoms, and its marks are the means around their 10% and 90% points. Its count includes its share of the bonds, so a formally empty shell has one too.", "Energies are from the Fermi level, and states are counted down to −17 eV. A shell may have gaps between its marks, so its centre is a mean and needn't be a level. Weight in a distant band can pull a mark far out, and the centre too.", "Densities of states are of both spins, and are converged to about 5%, except beside narrow peaks and in dips. Those at the Fermi level are averaged over about 0.1 eV, so beside a steep edge they take in its tail.", "The rest of the states lies in shells that aren't named, such as most elements' outer s, or in no orbital, as between the atoms. Most metals' empty p shells aren't projected on, so their neighbours' counts and shares take in part of that weight.", "The d shell of Y is wide enough to take in part of the neighbours' states, so its weight in the filled states and at the Fermi level can be too high.", "The remaining notes are on the crystal's structure and ground state.", "r²SCAN can give a metal moments that are too large, or that the real one lacks, and can choose the wrong order."], "structure": {"cell": {"a": 11.4, "c": 5.974}, "sites": [["Y", "4b", 0, 0.5, 0.25], ["Y", "16k", 0.0818, 0.2116, 0], ["Si", "4a", 0, 0, 0.25], ["Si", "8h", 0.1588, 0.6588, 0]], "relaxed_in": "r²SCAN", "starting_structure": "a calculated one from the Alexandria database"}, "values": {"filled_shells": {"Y 4d": {"electrons_per_atom": 2.1, "centre_eV": -1.96, "lower_mark_eV": -5.9, "upper_mark_eV": -0.3}, "Si 3p": {"electrons_per_atom": 3.2, "centre_eV": -2.28, "lower_mark_eV": -3.8, "upper_mark_eV": -1.3}}, "states_at_the_fermi_level_per_eV_per_atom": 0.64, "mean_states_per_eV_per_atom_in_ranges_from_the_fermi_level": {"−1.5 to 0 eV": 0.47, "−0.3 to 0 eV": 0.54, "0 to 0.3 eV": 0.74, "0 to 1.5 eV": 0.78}, "shares_at_the_fermi_level_percent": {"Y 4d": 85, "Si 3p": 6, "the rest": 9}, "states_at_the_fermi_level_per_eV_per_atom_of_its_element": {"Y 4d": 0.87, "Si 3p": 0.11}}, "ground_state": {"method": "r²SCAN", "program": "our DFT code", "energy_above_hull_meV_per_atom": 73, "magnetic_order": "ferromagnetic"}, "notes_on_the_results": {"notes": ["Within 1.5 eV of the Fermi level the density of states, per eV and atom and averaged over about 0.1 eV, is highest (0.94) at +0.65 eV. Within 1.5 eV of the Fermi level it is lowest (0.28) at −1.00 eV.", "The remaining notes are on the crystal's structure and ground state.", "The crystal lies 73 meV per atom above another structure of this formula, one from the Materials Project in space group P6_3/mcm."]}, "run_times": {"this_property": ["Our DFT code, r²SCAN single point with density of states (16 atoms, 7×7×7 k-mesh, 13×13×13 k-mesh for the density of states, spin-polarised): 4.4 min on 16 vCPUs (AMD EPYC)."]}}